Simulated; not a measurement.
{"material": "amorphous SiO₂/largely crystalline HfO₂ with an oxide layer of 50% Li and 50% Ta", "family": "dipole layers between amorphous silica and largely crystalline hafnia", "design": {"dopant": "Li", "codopant": "Ta", "share": 50}, "added_cations_1e14_per_cm2": {"Li": 3.63, "Ta": 3.63}, "method": "Learned potentials made this structure. NEP89 quenched the two films, and PET-MAD relaxed them, and then, with every mass set to 25 u, melted the middle of the stack at 5000 K, held it at 3200 K for 4.5 ps, cooled it to 1400 K in 9 ps and then to 100 K, and relaxed it. r²SCAN at 500 eV (PAW, Γ point, dipole correction) then relaxed it for up to 12 steps, towards 0.12 eV/Å. Atoms tagged 0 stayed where the potentials put them, and those tagged 2 moved as one body. The undoped stacks' and crystalline oxides' values were calculated beforehand in the DFT code, with the same PAW files. A threshold shift is the vacuum step of a blank, which is the same stack with a layer of HfO₂, less this stack's.", "check_against_measurements": "This method missed its check: for six elements, differences between mean shifts were 0.32 V off, where 0.25 was allowed and predicting no change gives 0.44. That supports a large change's direction, and not its size. The other quantities are unchecked. No measured shift was compared for Li.", "limits": "There is no silicon channel, gate metal or fixed charge, and the layer was put at the interface by hand. The potentials have no explicit long-range electrostatics. PET-MAD's energies favour large dipoles more than r²SCAN's do, so it probably exaggerates differences between layers. The slab's free faces can set its gap. The melt's height is fixed by an assumed volume for each oxide, which the added thickness mostly repeats.", "note": "This is one small glass. Its step scatters from glass to glass by 0.6 to 1.2 V, depending on the layer, so only the mean of many is a prediction. A state's shares are as the DFT code divides it among the atoms, and another division would give other shares.", "zero_of_the_shifts": "The blank only adds HfO₂ to HfO₂, which should shift nothing, yet its vacuum step lies 0.26 ± 0.05 V from that of the stack with no layer, for an unknown cause. So the zero of these shifts is unsure by about that much, and those from the blank were mostly more negative than the measured ones.", "threshold_shift_of_all_cells_V": {"mean": -0.584, "standard_error": 0.069, "cells": 128, "mean_from_the_stack_with_no_layer": -0.319}, "r2SCAN": {"vacuum_step_hafnia_less_silica_eV": -0.653, "slab_gap_eV": 4.28, "highest_filled_state_shares": {"O": 0.93, "Si": 0.0, "Hf": 0.06, "Ta": 0.0, "Li": 0.0}, "lowest_empty_state_shares": {"O": 0.4, "Si": 0.02, "Hf": 0.25, "Ta": 0.32, "Li": 0.01}, "threshold_shift_V": 0.199, "largest_force_left_eV_per_angstrom": 0.04, "dopants": {"Li": {"effective_coordination_number": 3.02, "oxygen_bond_angstrom": 1.981, "share_of_its_oxygens_on_Si": 0.42, "share_of_its_oxygens_on_Hf": 0.42}, "Ta": {"effective_coordination_number": 4.44, "oxygen_bond_angstrom": 1.897, "share_of_its_oxygens_on_Si": 0.37, "share_of_its_oxygens_on_Hf": 0.53}}, "Si_O_Si_bridges": 45, "oxygens_on_one_Si": 8, "O_O_bonds": 0}, "structure_from_the_learned_potentials": {"cell_angstrom": [10.5, 10.5, 29.0], "elements": "O O Si Si Si O O O Si O O Si O O Si O Si O Si Si O O O O O Si O Si O O O O Si O Si Si O O Si O O O O Si O O O O O O Si O O Si O O O O O O Si O Si O Si Si O O O Si Si O O O O O O O Hf O O Hf O Hf O Hf Hf O Hf O Hf Hf O O Hf O O O Hf O O O O O O Hf O O Hf O O Hf O O Hf O Hf O Hf O Hf Hf Hf O Hf O Hf O O O Hf O O O O O O O O O Hf O O Hf Ta Ta O Li O O O O O Ta O Ta Li O O O Li O Li O", "tags": "11100011100110011011101000011110000000100010011110101111001111101011100022111121112122111221121122212221122111211111211112212211121212112211111211111111111111111111", "positions_angstrom": [[4.836, 8.898, 10.488], [9.979, 3.58, 11.359], [0.865, 6.326, 11.252], [5.177, 0.056, 7.009], [10.236, 8.836, 7.394], [8.065, 0.122, 8.708], [2.836, 2.964, 12.618], [1.596, 10.173, 10.747], [6.708, 1.565, 12.115], [1.141, 4.42, 7.788], [4.697, 5.555, 5.828], [1.215, 3.254, 11.863], [8.135, 4.123, 13.403], [2.021, 5.082, 5.423], [1.091, 3.98, 6.222], [1.383, 4.949, 11.973], [4.26, 8.846, 13.763], [6.965, 6.523, 6.971], [9.472, 0.024, 9.617], [4.815, 4.888, 9.665], [1.048, 6.185, 9.632], [5.476, 10.496, 8.572], [8.175, 6.966, 9.309], [4.266, 1.364, 6.61], [8.49, 2.088, 6.979], [3.159, 6.142, 5.954], [2.283, 10.496, 5.638], [4.931, 10.499, 10.085], [7.823, 5.163, 11.092], [1.669, 2.594, 10.427], [5.211, 6.323, 10.34], [9.384, 10.019, 6.599], [2.674, 8.983, 6.152], [4.204, 9.258, 6.729], [2.622, 1.268, 6.622], [8.585, 3.684, 6.635], [8.774, 4.814, 7.816], [2.877, 6.382, 7.541], [1.908, 1.034, 9.808], [6.706, 0.15, 6.402], [2.934, 7.616, 5.27], [1.292, 8.655, 6.983], [0.043, 1.207, 9.382], [8.154, 0.487, 7.13], [1.854, 2.555, 6.043], [9.187, 10.439, 11.207], [3.223, 4.772, 9.448], [9.811, 0.216, 14.845], [4.96, 3.736, 10.805], [9.471, 7.399, 7.202], [4.388, 3.423, 12.31], [7.084, 4.106, 6.044], [7.172, 7.663, 11.531], [8.448, 3.858, 11.798], [6.085, 0.489, 11.117], [4.932, 7.668, 12.747], [10.009, 3.853, 5.789], [5.543, 4.683, 8.192], [1.775, 7.59, 11.716], [9.789, 6.773, 11.505], [8.294, 6.682, 10.866], [4.592, 4.818, 13.15], [1.715, 9.189, 12.016], [2.164, 1.002, 8.182], [5.548, 7.652, 11.208], [2.068, 5.464, 8.604], [0.572, 1.961, 12.866], [3.606, 0.891, 10.23], [5.45, 2.315, 12.887], [8.352, 6.4, 7.834], [6.032, 5.204, 6.718], [10.206, 9.215, 8.975], [9.326, 3.319, 22.086], [1.82, 10.18, 21.467], [9.768, 2.979, 15.316], [4.78, 6.806, 18.144], [10.296, 6.289, 17.895], [6.619, 6.342, 14.826], [3.263, 8.58, 21.915], [4.448, 5.122, 16.07], [4.869, 4.001, 18.919], [0.52, 10.166, 16.37], [9.905, 8.664, 23.73], [5.796, 3.759, 20.652], [1.851, 1.585, 23.392], [3.032, 1.543, 21.729], [8.525, 9.004, 18.135], [5.004, 5.775, 20.859], [0.929, 3.308, 16.402], [4.08, 3.362, 21.881], [8.638, 1.401, 21.881], [0.498, 0.027, 19.77], [7.78, 4.602, 16.723], [6.762, 4.736, 22.626], [5.853, 10.423, 20.755], [10.162, 3.558, 17.963], [9.717, 7.014, 21.844], [7.164, 7.726, 23.657], [5.888, 6.6, 22.705], [1.624, 1.446, 15.949], [9.831, 10.155, 21.59], [1.456, 3.536, 21.592], [1.932, 8.631, 23.545], [6.802, 1.93, 20.984], [5.227, 9.98, 14.335], [0.577, 6.906, 23.305], [1.674, 6.795, 21.607], [7.108, 9.888, 17.092], [6.052, 7.406, 19.688], [2.761, 8.194, 19.979], [1.844, 5.011, 23.615], [3.428, 1.326, 18.104], [9.968, 1.769, 20.228], [9.844, 0.143, 18.006], [1.006, 6.876, 19.598], [7.638, 6.961, 18.337], [8.671, 5.223, 21.846], [10.389, 8.544, 19.476], [0.852, 3.371, 19.647], [2.203, 6.909, 17.866], [3.484, 8.556, 18.076], [2.974, 5.156, 21.906], [0.463, 3.368, 23.286], [7.603, 4.517, 20.008], [8.334, 8.523, 22.252], [9.847, 1.403, 23.573], [5.784, 0.428, 16.058], [10.13, 5.13, 20.131], [4.115, 10.099, 16.96], [7.33, 10.316, 22.249], [3.54, 5.086, 17.952], [9.867, 5.194, 23.626], [1.952, 10.174, 18.213], [5.348, 8.371, 21.468], [7.395, 6.876, 21.239], [7.515, 9.16, 19.978], [3.893, 6.747, 22.967], [4.259, 0.004, 22.153], [3.932, 7.714, 14.918], [4.481, 1.219, 19.838], [8.749, 5.121, 18.463], [1.987, 1.652, 19.899], [1.609, 8.551, 15.844], [0.639, 10.253, 23.179], [0.601, 6.933, 16.205], [9.76, 0.533, 13.005], [10.055, 6.407, 14.848], [8.395, 6.594, 14.109], [1.629, 5.124, 16.094], [7.857, 1.017, 13.142], [7.043, 2.013, 15.487], [2.321, 5.069, 19.766], [2.319, 3.207, 17.953], [8.036, 3.482, 15.216], [7.54, 2.654, 11.243], [4.856, 6.055, 14.543], [2.27, 1.504, 13.902], [5.107, 9.157, 19.178], [3.016, 9.54, 12.977], [9.756, 8.431, 16.632], [10.472, 3.04, 9.454], [0.432, 9.505, 12.94], [6.537, 6.185, 16.832], [4.784, 1.961, 16.867]]}, "structure_after_r2SCAN": {"cell_angstrom": [10.5, 10.5, 29.0], "elements": "O O Si Si Si O O O Si O O Si O O Si O Si O Si Si O O O O O Si O Si O O O O Si O Si Si O O Si O O O O Si O O O O O O Si O O Si O O O O O O Si O Si O Si Si O O O Si Si O O O O O O O Hf O O Hf O Hf O Hf Hf O Hf O Hf Hf O O Hf O O O Hf O O O O O O Hf O O Hf O O Hf O O Hf O Hf O Hf O Hf Hf Hf O Hf O Hf O O O Hf O O O O O O O O O Hf O O Hf Ta Ta O Li O O O O O Ta O Ta Li O O O Li O Li O", "tags": "11100011100110011011101000011110000000100010011110101111001111101011100022111121112122111221121122212221122111211111211112212211121212112211111211111111111111111111", "positions_angstrom": [[4.857, 8.82, 10.423], [9.969, 3.515, 11.265], [0.828, 6.295, 11.241], [5.177, 0.056, 7.009], [10.236, 8.836, 7.394], [8.065, 0.122, 8.708], [2.833, 2.945, 12.584], [1.564, 10.131, 10.73], [6.695, 1.533, 12.046], [1.141, 4.42, 7.788], [4.697, 5.555, 5.828], [1.208, 3.222, 11.821], [8.045, 4.114, 13.199], [2.021, 5.082, 5.423], [1.091, 3.98, 6.222], [1.342, 4.91, 11.949], [4.228, 8.847, 13.723], [6.965, 6.523, 6.971], [9.462, 0.012, 9.615], [4.799, 4.835, 9.647], [1.043, 6.184, 9.623], [5.476, 10.496, 8.572], [8.147, 7.034, 9.282], [4.266, 1.364, 6.61], [8.49, 2.088, 6.979], [3.159, 6.142, 5.954], [2.283, 10.496, 5.638], [4.921, 10.434, 10.078], [7.839, 5.064, 10.827], [1.697, 2.564, 10.398], [5.179, 6.251, 10.352], [9.384, 10.019, 6.599], [2.674, 8.983, 6.152], [4.204, 9.258, 6.729], [2.622, 1.268, 6.622], [8.585, 3.684, 6.635], [8.774, 4.814, 7.816], [2.877, 6.382, 7.541], [1.901, 0.997, 9.805], [6.706, 0.15, 6.402], [2.934, 7.616, 5.27], [1.292, 8.655, 6.983], [0.043, 1.189, 9.392], [8.154, 0.487, 7.13], [1.854, 2.555, 6.043], [9.142, 10.396, 11.188], [3.205, 4.747, 9.44], [9.738, 0.258, 14.785], [4.946, 3.64, 10.732], [9.471, 7.399, 7.202], [4.381, 3.383, 12.248], [7.084, 4.106, 6.044], [7.14, 7.522, 11.567], [8.417, 3.792, 11.63], [6.063, 0.396, 11.129], [4.866, 7.646, 12.707], [10.009, 3.853, 5.789], [5.543, 4.683, 8.192], [1.721, 7.558, 11.735], [9.745, 6.701, 11.479], [8.267, 6.611, 10.809], [4.595, 4.802, 13.032], [1.661, 9.162, 12.011], [2.164, 1.002, 8.182], [5.528, 7.584, 11.189], [2.068, 5.464, 8.604], [0.575, 1.955, 12.824], [3.588, 0.805, 10.239], [5.446, 2.283, 12.831], [8.352, 6.4, 7.834], [6.032, 5.204, 6.718], [10.206, 9.215, 8.975], [9.232, 3.36, 21.902], [1.726, 10.221, 21.283], [9.687, 3.057, 15.133], [4.701, 6.823, 17.98], [10.232, 6.311, 17.719], [6.582, 6.288, 14.716], [3.169, 8.621, 21.732], [4.384, 5.119, 15.929], [4.778, 4.03, 18.758], [0.479, 10.17, 16.269], [9.811, 8.704, 23.546], [5.714, 3.788, 20.484], [1.757, 1.626, 23.208], [2.938, 1.584, 21.545], [8.438, 9.04, 17.979], [4.916, 5.818, 20.678], [0.847, 3.345, 16.222], [3.986, 3.403, 21.698], [8.544, 1.442, 21.697], [0.404, 0.069, 19.607], [7.718, 4.642, 16.573], [6.668, 4.777, 22.442], [5.759, 10.46, 20.573], [10.09, 3.605, 17.78], [9.623, 7.054, 21.661], [7.07, 7.767, 23.473], [5.794, 6.641, 22.521], [1.584, 1.467, 15.849], [9.737, 10.196, 21.407], [1.362, 3.576, 21.408], [1.838, 8.672, 23.362], [6.705, 1.962, 20.792], [5.226, 9.993, 14.206], [0.484, 6.947, 23.122], [1.58, 6.836, 21.423], [7.036, 9.943, 16.94], [5.964, 7.434, 19.515], [2.689, 8.22, 19.792], [1.75, 5.052, 23.431], [3.325, 1.368, 17.905], [9.882, 1.815, 20.053], [9.759, 0.175, 17.864], [0.926, 6.917, 19.414], [7.564, 6.997, 18.169], [8.577, 5.264, 21.663], [10.307, 8.576, 19.318], [0.763, 3.411, 19.465], [2.125, 6.95, 17.667], [3.425, 8.58, 17.888], [2.881, 5.197, 21.722], [0.369, 3.409, 23.102], [7.511, 4.554, 19.824], [8.24, 8.564, 22.068], [9.753, 1.444, 23.39], [5.724, 0.495, 15.917], [10.043, 5.173, 19.96], [4.046, 10.151, 16.783], [7.237, 10.357, 22.066], [3.455, 5.114, 17.801], [9.773, 5.235, 23.443], [1.874, 10.177, 18.046], [5.254, 8.412, 21.284], [7.302, 6.921, 21.06], [7.429, 9.201, 19.802], [3.799, 6.788, 22.783], [4.165, 0.045, 21.97], [3.947, 7.742, 14.909], [4.38, 1.244, 19.646], [8.672, 5.163, 18.291], [1.891, 1.69, 19.704], [1.533, 8.569, 15.64], [0.545, 10.294, 22.996], [0.526, 6.959, 16.023], [9.74, 0.553, 12.959], [9.966, 6.438, 14.67], [8.304, 6.799, 14.01], [1.541, 5.153, 15.889], [7.841, 1.048, 13.096], [7.002, 2.077, 15.393], [2.232, 5.118, 19.586], [2.234, 3.263, 17.779], [7.949, 3.558, 15.043], [7.514, 2.568, 11.096], [4.815, 6.059, 14.419], [2.296, 1.486, 13.883], [5.037, 9.184, 18.984], [2.972, 9.523, 12.95], [9.701, 8.458, 16.495], [10.522, 3.022, 9.408], [0.381, 9.497, 12.925], [6.429, 6.163, 16.721], [4.693, 2.023, 16.694]]}, "run_times": ["melt and quench of 2 cells with the learned potential PET-MAD, 64 runs (164 atoms): 1,994 to 6,087 s each on 4 vCPUs (AMD EPYC, Intel Xeon).", "r²SCAN relaxation, 128 runs (164 atoms): 133 to 857 s each on 16 vCPUs (AMD EPYC, Intel Xeon).", "HSE06 single point, 4 runs (164 atoms): 592 to 781 s each on 16 vCPUs (AMD EPYC, Intel Xeon)."]}